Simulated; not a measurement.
{"formula": "Y6Bi5Te", "space_group": "C2/m", "property": "optical response and colour of a metal", "method": {"name": "r²SCAN+rVV10", "program": "dft", "known_error": "In our tests on 21 metals, its reflectance near 633 nm missed the measured one by 4 percentage points in the median, but by 19 to 28 in copper, TiN and AuAl₂, and in an earlier test by 38 in VN."}, "notes": ["The spectrum is that of independent particles, without local fields or spin–orbit coupling. The free electrons' damping isn't calculated, but taken as 0.1 eV. The transitions between bands are smeared by 0.1 eV, and their lifetimes, which would smooth peaks and dips, are left out.", "A reflectance is a flat surface's at normal incidence, and the colour is that of its mirror reflection in daylight. They and ε are means over polarisations. The film is free-standing and has that mean ε, and the sunlight is AM1.5G. The sphere is far smaller than the wavelength, and a value for a range is a mean over photon energy.", "The lowest plasmon is taken as the first energy at which ε₁ rises through zero with an ε₂ under 2, or under 5 if that zero is sharp. The strongest peak of energy loss can lie far higher."], "values": {"unscreened_plasma_energy_of_free_electrons_eV": 3.0, "polarisation_of_plasmon_and_onset": "none, as they are those of the mean ε", "lowest_plasmon_eV": 0.74, "interband_onset_eV": null, "width_of_clear_window_above_plasmon_eV": 0.07, "reflectance_percent": {"450 nm": 40, "550 nm": 41, "633 nm": 40, "650 nm": 40}, "permittivity_at_633_nm": {"ε1": 12, "ε2": 12}, "interband_ε2": {"0.5 eV": 0.34, "0.75 eV": 0.47, "1 eV": 3.0, "1.25 eV": 7.0, "1.5 eV": 8.4, "2 eV": 12, "3 eV": 12, "5 eV": 9.0}, "colour_CIELAB": {"L*": 70, "a*": -1, "b*": 1, "C*": 1}, "sunlight_absorbed_by_an_opaque_piece_percent": 61, "daylight_through_a_10_nm_film_percent": 32, "width_of_hyperbolic_range_eV": 0.0, "absorption_of_a_small_sphere_in_water_um2_per_um3": {"400 to 700 nm": 11, "700 to 1350 nm": 3.6}, "mean_interband_ε2_from_800_to_2500_nm": 3.9}, "structure": {"cell": {"a": 7.675, "b": 13.306, "c": 7.675, "beta": 109.44}, "sites": [["Y", "4i", 0.2476, 0, 0.7518], ["Y", "8j", 0.2478, 0.1682, 0.2481], ["Bi", "2a", 0, 0, 0], ["Bi", "4g", 0, 0.3345, 0], ["Bi", "4h", 0, 0.1669, 0.5], ["Te", "2d", 0, 0.5, 0.5]], "relaxed_in": "r²SCAN+rVV10", "starting_structure": "a calculated one from the Alexandria database"}, "ground_state": {"method": "r²SCAN+rVV10", "program": "dft", "energy_above_hull_meV_per_atom": 0, "magnetic_order": "none"}, "notes_on_the_results": {"notes": ["With the transitions between bands, the lowest plasmon lies at 0.74 eV, where the mean ε₁ rises through zero and ε₂, with the free electrons' part, is 2.6. With such a loss a zero counts only if its width is under a fifth of its energy, and this one's width is 0.09 eV, which depends on the assumed damping.", "Up to 8 eV, the mean ε₂ of the transitions between bands has a local peak of 13 at 2.3 eV. It is already over 1 at 0.3 eV, the lowest energy that is looked at, so no onset is given. But it falls under 1 higher up. Counting only energies below 5 eV, it stays there longest from 0.36 eV, and that stretch ends at 0.81 eV. It stays under 1 from the plasmon up to 0.81 eV, which is a clear window of 0.07 eV, less than the transitions are smeared by.", "Between 0.5 and 5 eV, a small sphere of it in water absorbs with its most prominent peak at 0.69 eV, where its cross-section for each volume is 24 μm² per μm³ and ε is −3.1 + 2.9i for the polarisation that absorbs most. By 5 eV that cross-section has risen further, to 58. The sphere's plasmon needs ε₁ near −3.5 and a small ε₂."]}, "run_times": {"this_property": ["r²SCAN+rVV10 single point with independent-particle optics (12 atoms, 192 k-points, 48-point k-mesh for the optics, 211 bands, k·p interpolation between the k-points): 78 s on 16 vCPUs (AMD EPYC)."]}}